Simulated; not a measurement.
{"material": "amorphous Hf₀.₈Al₀.₂O₁.₉ on GaAs", "family": "amorphous insulators on silicon, germanium and other cubic channels", "design": {"channel": "GaAs", "host": "Hf", "guest": "Al", "share": 0.2, "nitrogen": 0}, "what": "one periodic stack of amorphous Hf₀.₈Al₀.₂O₁.₉ and GaAs(001), with two interfaces", "formula": "Al8Ga48Hf32As40O88", "method": "A stack is periodic, with two abrupt interfaces on GaAs(001), and has no native oxide, interlayer, hydrogen or fixed charge. Both of the channel's faces end in Ga. The insulator has just enough extra anions to take the electrons of the faces' cut bonds. The insulator was melted and quenched between the faces by the learned potential PET-MAD, with every mass set to 25 u, under restraints that keep the channel whole, its back bonds free of anions, the anions apart and the film unpolarised. Then r²SCAN relaxed it for up to about eight steps at one k-point, with the channel's inner planes held, and lined up the two sides by the potentials at their atoms. The insulator's edges are medians over 6 cells of the glass alone, which PET-MAD quenched and r²SCAN relaxed. They are from PBE0 with 1/ε∞ of exact exchange, in one snapshot of PET-MAD's zero-point and 300 K vibrations. The channel's edges are HSE06's at r²SCAN's lattice, with the valence edge raised as spin–orbit coupling raises r²SCAN's. The code is our DFT code, but for the channel's lattice and spin–orbit shift and the glass's ε∞, which are VASP's.", "check_against_measurements": {"summary": "This method failed its check, against internal photoemission from one group on 12 channels and photoemission from seven groups on silicon. Between channels, a change in the insulator's conduction edge over the channel's valence edge was 0.68 eV off (root mean square), where 0.5 was allowed and predicting no change gives 0.70. A change of insulator was 0.69 eV off for electrons, against 0.64, and 0.87 for holes, against 0.92. Without silica, both were about twice as far off as predicting no change. Against internal photoemission, the conduction edges of insulators other than silica lay 0.5 eV too low on silicon, on average, and 0.5 eV too high on germanium. Barriers for holes were 0.7 eV too high on average, and Al₂O₃'s and HfO₂'s on silicon 0.9 to 2.3 eV too high. Nine of the alloy channels weren't compared, SiGe among them. The channel's gap, which the barrier for electrons subtracts, is unchecked, as are the density, the permittivity and the bonds.", "properties": {}}, "caveats": ["The potential feels no long-range field, and it sets where the ions near the interface end up, and so the interface's dipole. Melting eight pairs again in r²SCAN moved their mean barriers by up to 0.7 eV, and the standard errors leave that out.", "A stack has a gap if r²SCAN gives it over 0.3 eV at its one k-point. The others are averaged in, and the mean is unsound if they are the majority.", "By our own rule, a cell is partly crystallised if its cations' strongest Bragg peak is over half a perfect crystal's. Glassy ones have 0.15 to 0.4 of it, and some lie between.", "The hybrid's gaps of these glasses can miss those of real films by about 2 eV either way. Silica's is 9.9 eV against a measured 8.9 (Afanas'ev and Stesmans, 2000)."], "this_stack": {"electron_barrier_ev": 2.375, "hole_barrier_ev": 2.783, "r2scan_gap_at_one_k_point_ev": 1.645}, "mean_of_all_stacks": {"electron_barrier_ev": 2.229, "hole_barrier_ev": 2.929, "percent_with_a_gap": 100.0}, "partly_crystallised": false, "strongest_bragg_peak_of_the_cations": 0.378, "mean_atom_of_the_channel_faces": {"bonds_to_insulator_anions": 2.0, "bonds_to_insulator_cations": 0.062, "bonds_along_the_face": 0.0, "share_with_under_four_bonds": 0.062}, "largest_force_left_ev_angstrom": 0.055, "quench_ps": 13.8, "structure_from_learned_potential": {"lattice_angstrom": [[11.336, 0.0, 0.0], [0.0, 11.336, 0.0], [0.0, 0.0, 28.889]], "sites_fractional": [["Ga", 0.0031, 0.0222, 0.4936], ["Ga", 0.2414, 0.2304, 0.5013], ["Ga", 0.9785, 0.4826, 0.4901], ["Ga", 0.3096, 0.8042, 0.5066], ["Ga", 0.526, 0.9989, 0.4903], ["Ga", 0.7173, 0.2185, 0.4921], ["Ga", 0.494, 0.5234, 0.4935], ["Ga", 0.7303, 0.7174, 0.4718], ["As", 0.1329, 0.373, 0.4493], ["As", 0.3757, 0.1191, 0.4469], ["As", 0.1278, 0.8753, 0.4495], ["As", 0.3692, 0.6444, 0.4453], ["As", 0.6077, 0.3679, 0.4471], ["As", 0.8723, 0.132, 0.4419], ["As", 0.628, 0.875, 0.4348], ["As", 0.8856, 0.6136, 0.4348], ["Ga", 0.0026, 0.2532, 0.3938], ["Ga", 0.2458, 0.9967, 0.3958], ["Ga", 0.011, 0.7582, 0.3933], ["Ga", 0.2507, 0.5058, 0.3957], ["Ga", 0.4942, 0.245, 0.3942], ["Ga", 0.7566, 0.0041, 0.3908], ["Ga", 0.4966, 0.7481, 0.3907], ["Ga", 0.742, 0.4879, 0.3933], ["As", 0.125, 0.125, 0.3434], ["As", 0.375, 0.375, 0.3434], ["As", 0.125, 0.625, 0.3434], ["As", 0.375, 0.875, 0.3434], ["As", 0.625, 0.125, 0.3434], ["As", 0.875, 0.375, 0.3434], ["As", 0.625, 0.625, 0.3434], ["As", 0.875, 0.875, 0.3434], ["Ga", 0.0, 0.0, 0.2943], ["Ga", 0.25, 0.25, 0.2943], ["Ga", 0.0, 0.5, 0.2943], ["Ga", 0.25, 0.75, 0.2943], ["Ga", 0.5, 0.0, 0.2943], ["Ga", 0.75, 0.25, 0.2943], ["Ga", 0.5, 0.5, 0.2943], ["Ga", 0.75, 0.75, 0.2943], ["As", 0.125, 0.375, 0.2453], ["As", 0.375, 0.125, 0.2453], ["As", 0.125, 0.875, 0.2453], ["As", 0.375, 0.625, 0.2453], ["As", 0.625, 0.375, 0.2453], ["As", 0.875, 0.125, 0.2453], ["As", 0.625, 0.875, 0.2453], ["As", 0.875, 0.625, 0.2453], ["Ga", 0.0, 0.25, 0.1962], ["Ga", 0.25, 0.0, 0.1962], ["Ga", 0.0, 0.75, 0.1962], ["Ga", 0.25, 0.5, 0.1962], ["Ga", 0.5, 0.25, 0.1962], ["Ga", 0.75, 0.0, 0.1962], ["Ga", 0.5, 0.75, 0.1962], ["Ga", 0.75, 0.5, 0.1962], ["As", 0.125, 0.125, 0.1472], ["As", 0.375, 0.375, 0.1472], ["As", 0.125, 0.625, 0.1472], ["As", 0.375, 0.875, 0.1472], ["As", 0.625, 0.125, 0.1472], ["As", 0.875, 0.375, 0.1472], ["As", 0.625, 0.625, 0.1472], ["As", 0.875, 0.875, 0.1472], ["Ga", 0.9995, 0.9971, 0.0976], ["Ga", 0.2539, 0.2539, 0.0977], ["Ga", 0.0035, 0.4973, 0.0966], ["Ga", 0.2472, 0.756, 0.0984], ["Ga", 0.4977, 0.0045, 0.0975], ["Ga", 0.7493, 0.2512, 0.0952], ["Ga", 0.4986, 0.498, 0.0975], ["Ga", 0.7553, 0.7493, 0.098], ["As", 0.1361, 0.3786, 0.0474], ["As", 0.379, 0.1371, 0.0452], ["As", 0.1241, 0.8787, 0.0441], ["As", 0.3748, 0.6322, 0.053], ["As", 0.6181, 0.3746, 0.043], ["As", 0.8811, 0.1231, 0.0484], ["As", 0.6309, 0.8806, 0.0525], ["As", 0.8832, 0.6278, 0.0462], ["Ga", 0.0182, 0.2404, 0.0019], ["Ga", 0.2255, 0.0391, 0.0019], ["Ga", 0.0199, 0.7352, 0.9927], ["Ga", 0.2447, 0.5268, 0.0006], ["Ga", 0.5157, 0.2347, 0.987], ["Ga", 0.7435, 0.008, 0.0016], ["Ga", 0.5165, 0.7435, 0.0083], ["Ga", 0.7335, 0.5218, 0.0025], ["Hf", 0.8583, 0.8732, 0.8874], ["Al", 0.8316, 0.3749, 0.581], ["O", 0.2275, 0.9142, 0.5452], ["O", 0.8583, 0.5977, 0.7658], ["O", 0.6419, 0.6568, 0.9829], ["O", 0.0412, 0.0449, 0.7048], ["O", 0.7955, 0.2277, 0.8971], ["O", 0.7547, 0.9573, 0.7067], ["O", 0.7502, 0.5057, 0.9357], ["O", 0.2873, 0.0051, 0.9442], ["Hf", 0.5612, 0.0082, 0.8166], ["Hf", 0.8784, 0.3843, 0.9146], ["O", 0.4127, 0.1063, 0.8079], ["Hf", 0.3839, 0.892, 0.9074], ["O", 0.6367, 0.1179, 0.6309], ["O", 0.6026, 0.5794, 0.7895], ["Hf", 0.6604, 0.1127, 0.9095], ["O", 0.6808, 0.0876, 0.7694], ["O", 0.9023, 0.8682, 0.6413], ["O", 0.1005, 0.7125, 0.8338], ["O", 0.7859, 0.2465, 0.5502], ["Al", 0.0296, 0.8994, 0.6765], ["O", 0.1131, 0.1331, 0.9686], ["O", 0.1977, 0.7399, 0.7555], ["O", 0.9578, 0.8383, 0.7322], ["O", 0.2819, 0.688, 0.5528], ["O", 0.1748, 0.1866, 0.6349], ["Hf", 0.4245, 0.4824, 0.6855], ["O", 0.291, 0.3238, 0.8077], ["O", 0.3451, 0.5978, 0.6463], ["O", 0.7696, 0.7386, 0.5321], ["Hf", 0.7353, 0.8208, 0.6582], ["O", 0.6959, 0.9127, 0.5953], ["O", 0.1152, 0.1245, 0.522], ["O", 0.9224, 0.3547, 0.9767], ["O", 0.8456, 0.2987, 0.8057], ["O", 0.5018, 0.9657, 0.7478], ["Al", 0.4573, 0.4916, 0.7985], ["O", 0.9365, 0.0646, 0.7844], ["O", 0.2806, 0.7266, 0.8921], ["O", 0.9246, 0.4548, 0.5458], ["Hf", 0.2582, 0.7988, 0.8183], ["O", 0.5319, 0.993, 0.8891], ["O", 0.2299, 0.934, 0.867], ["O", 0.5309, 0.349, 0.7885], ["O", 0.0725, 0.3737, 0.7993], ["Hf", 0.9168, 0.1507, 0.8481], ["O", 0.6871, 0.725, 0.7149], ["O", 0.6398, 0.5969, 0.4982], ["Hf", 0.1696, 0.7953, 0.595], ["O", 0.7224, 0.7474, 0.8834], ["O", 0.1086, 0.9579, 0.619], ["O", 0.4504, 0.8076, 0.958], ["Hf", 0.3703, 0.5653, 0.8963], ["O", 0.9661, 0.5198, 0.8861], ["O", 0.4431, 0.7224, 0.7274], ["O", 0.9834, 0.015, 0.8896], ["O", 0.3481, 0.8095, 0.622], ["Hf", 0.6822, 0.2692, 0.7782], ["Hf", 0.2075, 0.0687, 0.5802], ["Al", 0.0944, 0.0752, 0.7711], ["O", 0.6999, 0.4552, 0.5953], ["O", 0.7819, 0.6875, 0.6157], ["Al", 0.3999, 0.6513, 0.5915], ["O", 0.8519, 0.3387, 0.6403], ["O", 0.4567, 0.8885, 0.5304], ["O", 0.479, 0.5406, 0.5575], ["Hf", 0.0136, 0.6995, 0.7703], ["O", 0.3797, 0.0546, 0.6071], ["O", 0.5396, 0.6306, 0.8942], ["Hf", 0.6084, 0.0703, 0.6982], ["O", 0.0706, 0.5406, 0.7436], ["O", 0.6014, 0.5179, 0.6924], ["O", 0.6403, 0.1256, 0.98], ["O", 0.606, 0.1825, 0.8427], ["O", 0.7692, 0.0112, 0.8489], ["O", 0.439, 0.852, 0.8342], ["O", 0.202, 0.1794, 0.744], ["Hf", 0.1568, 0.0751, 0.8971], ["Hf", 0.1603, 0.3352, 0.8564], ["O", 0.7678, 0.9687, 0.9394], ["O", 0.5619, 0.8933, 0.6695], ["Hf", 0.6851, 0.3748, 0.6642], ["Al", 0.5598, 0.8202, 0.7301], ["Hf", 0.3341, 0.0519, 0.7443], ["O", 0.2914, 0.3535, 0.6816], ["O", 0.0302, 0.7401, 0.5609], ["Hf", 0.0167, 0.1875, 0.6652], ["O", 0.6392, 0.0896, 0.5208], ["O", 0.1009, 0.1457, 0.8308], ["Hf", 0.8827, 0.818, 0.5731], ["O", 0.2995, 0.9289, 0.6986], ["O", 0.6604, 0.239, 0.7083], ["Hf", 0.9356, 0.4265, 0.7582], ["O", 0.8955, 0.9771, 0.5406], ["O", 0.3981, 0.635, 0.8221], ["O", 0.7606, 0.4196, 0.7331], ["O", 0.9745, 0.7681, 0.9291], ["Hf", 0.4356, 0.2554, 0.8521], ["O", 0.3558, 0.4839, 0.7492], ["O", 0.5001, 0.3501, 0.644], ["O", 0.2998, 0.2328, 0.5612], ["Hf", 0.2918, 0.7607, 0.6951], ["Hf", 0.8238, 0.9322, 0.773], ["Hf", 0.206, 0.3631, 0.7475], ["Hf", 0.3657, 0.23, 0.6379], ["Hf", 0.4887, 0.9087, 0.6031], ["O", 0.2747, 0.2159, 0.8874], ["Hf", 0.6614, 0.6168, 0.5698], ["O", 0.1296, 0.6223, 0.969], ["O", 0.0225, 0.3197, 0.7129], ["O", 0.5419, 0.7251, 0.5989], ["Hf", 0.5653, 0.7152, 0.8325], ["O", 0.4412, 0.4329, 0.8589], ["O", 0.1244, 0.7686, 0.6634], ["Al", 0.7049, 0.578, 0.7407], ["O", 0.4319, 0.1425, 0.6931], ["O", 0.0145, 0.2725, 0.8907], ["O", 0.2037, 0.9622, 0.7809], ["O", 0.6464, 0.8448, 0.7908], ["Al", 0.6736, 0.6402, 0.9236], ["O", 0.8967, 0.8201, 0.8199], ["O", 0.2019, 0.4977, 0.8812], ["O", 0.5141, 0.2345, 0.9218], ["Hf", 0.7628, 0.0828, 0.5845], ["O", 0.9014, 0.1168, 0.6229], ["O", 0.3555, 0.4944, 0.9572], ["Hf", 0.0889, 0.6363, 0.8976]]}, "structure_after_r2scan": {"lattice_angstrom": [[11.336, 0.0, 0.0], [0.0, 11.336, 0.0], [0.0, 0.0, 28.889]], "sites_fractional": [["Ga", 0.9977, 0.0174, 0.4933], ["Ga", 0.2356, 0.2262, 0.5018], ["Ga", 0.9781, 0.4846, 0.49], ["Ga", 0.3075, 0.8008, 0.5071], ["Ga", 0.5199, 0.9948, 0.4893], ["Ga", 0.7141, 0.2151, 0.492], ["Ga", 0.491, 0.5211, 0.4938], ["Ga", 0.7298, 0.7153, 0.4721], ["As", 0.1318, 0.3726, 0.4498], ["As", 0.3713, 0.1175, 0.447], ["As", 0.1248, 0.8727, 0.4494], ["As", 0.3679, 0.6438, 0.4453], ["As", 0.6052, 0.3656, 0.4477], ["As", 0.8701, 0.1315, 0.4419], ["As", 0.6279, 0.8733, 0.4351], ["As", 0.8842, 0.6128, 0.4341], ["Ga", 0.002, 0.253, 0.3942], ["Ga", 0.243, 0.9946, 0.3957], ["Ga", 0.0098, 0.7571, 0.393], ["Ga", 0.25, 0.5049, 0.3958], ["Ga", 0.4921, 0.2429, 0.3943], ["Ga", 0.7554, 0.0032, 0.3909], ["Ga", 0.4967, 0.7473, 0.3908], ["Ga", 0.74, 0.4862, 0.3936], ["As", 0.125, 0.125, 0.3434], ["As", 0.375, 0.375, 0.3434], ["As", 0.125, 0.625, 0.3434], ["As", 0.375, 0.875, 0.3434], ["As", 0.625, 0.125, 0.3434], ["As", 0.875, 0.375, 0.3434], ["As", 0.625, 0.625, 0.3434], ["As", 0.875, 0.875, 0.3434], ["Ga", 0.0, 0.0, 0.2943], ["Ga", 0.25, 0.25, 0.2943], ["Ga", 0.0, 0.5, 0.2943], ["Ga", 0.25, 0.75, 0.2943], ["Ga", 0.5, 0.0, 0.2943], ["Ga", 0.75, 0.25, 0.2943], ["Ga", 0.5, 0.5, 0.2943], ["Ga", 0.75, 0.75, 0.2943], ["As", 0.125, 0.375, 0.2453], ["As", 0.375, 0.125, 0.2453], ["As", 0.125, 0.875, 0.2453], ["As", 0.375, 0.625, 0.2453], ["As", 0.625, 0.375, 0.2453], ["As", 0.875, 0.125, 0.2453], ["As", 0.625, 0.875, 0.2453], ["As", 0.875, 0.625, 0.2453], ["Ga", 0.0, 0.25, 0.1962], ["Ga", 0.25, 0.0, 0.1962], ["Ga", 0.0, 0.75, 0.1962], ["Ga", 0.25, 0.5, 0.1962], ["Ga", 0.5, 0.25, 0.1962], ["Ga", 0.75, 0.0, 0.1962], ["Ga", 0.5, 0.75, 0.1962], ["Ga", 0.75, 0.5, 0.1962], ["As", 0.125, 0.125, 0.1472], ["As", 0.375, 0.375, 0.1472], ["As", 0.125, 0.625, 0.1472], ["As", 0.375, 0.875, 0.1472], ["As", 0.625, 0.125, 0.1472], ["As", 0.875, 0.375, 0.1472], ["As", 0.625, 0.625, 0.1472], ["As", 0.875, 0.875, 0.1472], ["Ga", 0.9991, 0.9965, 0.0972], ["Ga", 0.2535, 0.2535, 0.0973], ["Ga", 0.0027, 0.4972, 0.0961], ["Ga", 0.2464, 0.7559, 0.0981], ["Ga", 0.4972, 0.0041, 0.0973], ["Ga", 0.7484, 0.2509, 0.0951], ["Ga", 0.4983, 0.4975, 0.0972], ["Ga", 0.7547, 0.7489, 0.0978], ["As", 0.1341, 0.3772, 0.047], ["As", 0.3764, 0.1338, 0.0446], ["As", 0.1211, 0.8754, 0.0435], ["As", 0.3727, 0.6301, 0.0528], ["As", 0.6148, 0.3714, 0.0427], ["As", 0.8774, 0.1208, 0.0482], ["As", 0.6285, 0.8786, 0.0521], ["As", 0.88, 0.6256, 0.0453], ["Ga", 0.0147, 0.2377, 0.0021], ["Ga", 0.2212, 0.0361, 0.0013], ["Ga", 0.0161, 0.731, 0.9914], ["Ga", 0.2425, 0.5254, 0.9999], ["Ga", 0.5112, 0.2311, 0.986], ["Ga", 0.7388, 0.0066, 0.0008], ["Ga", 0.5132, 0.7417, 0.0078], ["Ga", 0.7292, 0.5192, 0.002], ["Hf", 0.8513, 0.8679, 0.8866], ["Al", 0.8271, 0.3675, 0.5801], ["O", 0.2198, 0.9073, 0.5448], ["O", 0.8537, 0.5873, 0.7634], ["O", 0.6376, 0.6534, 0.9825], ["O", 0.0332, 0.0368, 0.704], ["O", 0.7878, 0.223, 0.8963], ["O", 0.7435, 0.9436, 0.7063], ["O", 0.7446, 0.5013, 0.9355], ["O", 0.2798, 0.998, 0.9438], ["Hf", 0.5543, 0.0028, 0.8157], ["Hf", 0.8719, 0.3778, 0.9143], ["O", 0.4051, 0.1001, 0.8068], ["Hf", 0.3767, 0.8847, 0.9065], ["O", 0.606, 0.0819, 0.6251], ["O", 0.597, 0.5691, 0.7893], ["Hf", 0.6532, 0.1074, 0.9083], ["O", 0.6736, 0.0812, 0.7679], ["O", 0.8965, 0.8534, 0.643], ["O", 0.0949, 0.7052, 0.8328], ["O", 0.78, 0.2377, 0.5508], ["Al", 0.0246, 0.8902, 0.6761], ["O", 0.108, 0.1292, 0.9688], ["O", 0.1902, 0.7318, 0.7543], ["O", 0.9533, 0.8293, 0.7322], ["O", 0.2827, 0.6834, 0.5527], ["O", 0.1584, 0.1787, 0.6334], ["Hf", 0.4173, 0.4691, 0.6836], ["O", 0.2828, 0.3212, 0.8066], ["O", 0.3468, 0.5947, 0.6471], ["O", 0.7743, 0.727, 0.5323], ["Hf", 0.7276, 0.8059, 0.6571], ["O", 0.6984, 0.898, 0.594], ["O", 0.1102, 0.1206, 0.5211], ["O", 0.9185, 0.3505, 0.9761], ["O", 0.8356, 0.2888, 0.8039], ["O", 0.4954, 0.9614, 0.7469], ["Al", 0.4507, 0.4825, 0.7967], ["O", 0.93, 0.056, 0.7839], ["O", 0.2761, 0.7183, 0.8913], ["O", 0.917, 0.4466, 0.5435], ["Hf", 0.252, 0.7934, 0.8166], ["O", 0.5241, 0.9882, 0.8881], ["O", 0.2223, 0.9267, 0.8665], ["O", 0.5229, 0.3402, 0.784], ["O", 0.0618, 0.3619, 0.7988], ["Hf", 0.9091, 0.1439, 0.8473], ["O", 0.6795, 0.7136, 0.715], ["O", 0.6349, 0.597, 0.4971], ["Hf", 0.168, 0.7866, 0.595], ["O", 0.7149, 0.7428, 0.8828], ["O", 0.0974, 0.9475, 0.6178], ["O", 0.4448, 0.8057, 0.958], ["Hf", 0.3651, 0.5564, 0.8948], ["O", 0.962, 0.5126, 0.886], ["O", 0.4338, 0.7264, 0.7341], ["O", 0.9761, 0.0089, 0.8894], ["O", 0.3484, 0.8041, 0.6218], ["Hf", 0.6744, 0.2608, 0.7747], ["Hf", 0.1971, 0.0603, 0.58], ["Al", 0.0873, 0.0679, 0.7702], ["O", 0.6949, 0.447, 0.5941], ["O", 0.781, 0.6741, 0.6157], ["Al", 0.4013, 0.6533, 0.5924], ["O", 0.8482, 0.3314, 0.6394], ["O", 0.4526, 0.8872, 0.5309], ["O", 0.4779, 0.5399, 0.5579], ["Hf", 0.0104, 0.6892, 0.7693], ["O", 0.3657, 0.0465, 0.6072], ["O", 0.5333, 0.6244, 0.8933], ["Hf", 0.5984, 0.0589, 0.6964], ["O", 0.069, 0.5266, 0.744], ["O", 0.5926, 0.5093, 0.6917], ["O", 0.6363, 0.124, 0.9793], ["O", 0.5983, 0.1773, 0.8414], ["O", 0.7621, 0.0063, 0.8487], ["O", 0.432, 0.8442, 0.8336], ["O", 0.1937, 0.1733, 0.7437], ["Hf", 0.1494, 0.0676, 0.8964], ["Hf", 0.1519, 0.3286, 0.8554], ["O", 0.7606, 0.9642, 0.9389], ["O", 0.5542, 0.8794, 0.67], ["Hf", 0.6791, 0.3695, 0.6623], ["Al", 0.5569, 0.815, 0.7308], ["Hf", 0.3271, 0.0478, 0.7431], ["O", 0.2824, 0.345, 0.6798], ["O", 0.0293, 0.7282, 0.5616], ["Hf", 0.0023, 0.1792, 0.6644], ["O", 0.6343, 0.085, 0.5191], ["O", 0.0935, 0.1377, 0.8302], ["Hf", 0.8832, 0.8093, 0.5742], ["O", 0.2928, 0.9238, 0.6979], ["O", 0.6598, 0.2257, 0.7027], ["Hf", 0.9278, 0.4157, 0.7574], ["O", 0.891, 0.97, 0.5409], ["O", 0.3914, 0.6241, 0.8214], ["O", 0.7518, 0.4098, 0.7318], ["O", 0.9688, 0.7622, 0.9283], ["Hf", 0.427, 0.2477, 0.851], ["O", 0.3497, 0.4775, 0.7471], ["O", 0.4951, 0.3381, 0.6423], ["O", 0.2941, 0.2277, 0.562], ["Hf", 0.2914, 0.7556, 0.6951], ["Hf", 0.8188, 0.9226, 0.7716], ["Hf", 0.1967, 0.3589, 0.7464], ["Hf", 0.3564, 0.2222, 0.6354], ["Hf", 0.4902, 0.9114, 0.6034], ["O", 0.2669, 0.2093, 0.8861], ["Hf", 0.6598, 0.6107, 0.5688], ["O", 0.1255, 0.6184, 0.9687], ["O", 0.0125, 0.3099, 0.7119], ["O", 0.545, 0.7237, 0.5988], ["Hf", 0.5569, 0.707, 0.831], ["O", 0.4386, 0.4241, 0.8572], ["O", 0.1233, 0.7618, 0.6636], ["Al", 0.6975, 0.568, 0.7403], ["O", 0.4243, 0.1363, 0.6921], ["O", 0.007, 0.2658, 0.89], ["O", 0.1975, 0.955, 0.7802], ["O", 0.6402, 0.8387, 0.7902], ["Al", 0.6666, 0.6357, 0.9228], ["O", 0.8897, 0.8131, 0.8195], ["O", 0.1964, 0.4897, 0.8811], ["O", 0.5071, 0.228, 0.9209], ["Hf", 0.7525, 0.0696, 0.5822], ["O", 0.8776, 0.1045, 0.6262], ["O", 0.3523, 0.4894, 0.9567], ["Hf", 0.0845, 0.6297, 0.8967]]}, "definitions": "The barrier for holes is the channel's valence edge less the insulator's, and that for electrons is the insulator's conduction edge less the channel's. By our own rule, the glass's valence edge passes over one filled level for every 20 anions, which in oxides usually puts it 0.2 to 0.7 eV under the highest, and with nitrogen can put it further. Its conduction edge passes over up to as many empty levels that are spread over fewer than ten atoms.", "run_times": ["r²SCAN and HSE06 on the channel's crystal in our DFT code (8 atoms): 46 s on 16 vCPUs (Intel Xeon).", "melt, quench and vibrations of the glass with PET-MAD, 6 runs (116 atoms): 1,861 to 2,797 s each on 4 vCPUs (AMD EPYC).", "r²SCAN relaxation of the glass in our DFT code, 6 runs (116 atoms): 190 to 754 s each on 16 vCPUs (AMD EPYC, Intel Xeon).", "levels of the glass in our DFT code, once with HSE06 and twice with dielectric-dependent PBE0, 6 runs (116 atoms): 586 to 992 s each on 16 vCPUs (AMD EPYC, Intel Xeon).", "melt and quench of the insulator on the channel with PET-MAD, 10 runs (216 atoms): 429 to 3,243 s each on 16 vCPUs (AMD EPYC, Intel Xeon).", "r²SCAN relaxation of the stack in our DFT code, 10 runs (216 atoms): 249 to 667 s each on 16 vCPUs (AMD EPYC, Intel Xeon)."]}